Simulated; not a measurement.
{"formula": "EuNp(PO4)2", "space_group": "P-1", "property": "Bader charges", "method": {"name": "r²SCAN+U (U = 1 eV on Np), with Bader's analysis of the density", "program": "our DFT code", "known_error": "In our tests on over 100 crystals, our DFT code's and VASP's mean charges of an element differed by 0.01 e in the median, and by about 0.3 e at most, in perchlorates, where our DFT code's match a calculation with all the electrons."}, "notes": ["A Bader charge is not an oxidation state: in a salt it's usually smaller, and in an alloy it also counts how the atoms share the space.", "Our own script averages the atoms' charges, and gives any maximum of the density on a bond between two like atoms of a non-metal or metalloid to those atoms.", "Electrons between the atoms, as in an electride, count as an atom's unless the density has a maximum there.", "The values leave out spin–orbit coupling.", "The remaining notes are on the crystal's structure and ground state.", "r²SCAN can make the volume of a compound of divalent Eu 5% too small. It also binds trivalent Eu too weakly, by about 0.6 eV for each Eu atom beyond its usual error, in our test against measurement.", "The ground state's moments on neptunium are the spins alone, without the orbital moments that spin–orbit coupling brings. The real moments on neptunium, and their order, may be quite different, or they may vanish.", "r²SCAN+U can choose the wrong magnetic order, or give one to a crystal that really has none."], "caution": "The crystal's structure or ground state is in some doubt; see the notes after the results.", "values": {"mean_charges_e": {"Eu": 2.05, "Np": 2.52, "P": 3.88, "O": -1.54}, "mean_basin_volumes_Å3": {"Eu": 15.4, "Np": 16.8, "P": 2.7, "O": 13.6}}, "structure": {"cell": {"a": 6.41, "b": 6.744, "c": 6.966, "alpha": 89.46, "beta": 89.66, "gamma": 76.27}, "sites": [["Eu", "2i", 0.0961, 0.2147, 0.1559], ["Np", "2i", 0.3947, 0.2806, 0.6656], ["P", "2i", 0.1149, 0.6953, 0.3404], ["P", "2i", 0.3895, 0.8034, 0.8335], ["O", "2i", 0.0003, 0.6131, 0.1747], ["O", "2i", 0.0592, 0.2417, 0.5046], ["O", "2i", 0.1961, 0.9774, 0.8848], ["O", "2i", 0.2208, 0.868, 0.2806], ["O", "2i", 0.296, 0.62, 0.7913], ["O", "2i", 0.3103, 0.5281, 0.4068], ["O", "2i", 0.4399, 0.2463, 0.007], ["O", "2i", 0.4973, 0.1218, 0.341]], "relaxed_in": "r²SCAN+U (U = 1 eV on Np)", "starting_structure": "a guess, made by putting other elements into another crystal's structure, and relaxing or resizing it with learned potentials"}, "ground_state": {"method": "r²SCAN+U", "program": "our DFT code", "energy_above_hull_meV_per_atom": 0, "magnetic_order": "ferromagnetic", "kind_of_order_is_decided_in_this_method": false}, "notes_on_the_results": {"notes": ["The remaining notes are on the crystal's structure and ground state.", "Its Eu has a moment of about 6 μB, which marks it as trivalent, or nearly so. The real trivalent ion has no moment in its ground state, since its orbital moment, which is left out here, cancels its spin. r²SCAN+U also puts its one empty majority-spin 4f level at or just above the Fermi level, which closes any real gap or makes it far too narrow.", "The magnetic order is undecided, since the lowest states are too close to rank with confidence.", "The ground state's Fermi level lies less than 0.1 eV above a gap of about 0.4 eV, with 2 electrons between them for every 24 atoms, and less than 0.1 eV below a gap of about 1.9 eV, with 2 holes between them for every 24 atoms. r²SCAN puts europium's filled 4f states too high, which often closes a gap, and then makes its magnetic order unreliable. In that functional the crystal's electrons nearly fill whole bands, so the real one may well be a semiconductor."]}, "run_times": {"this_property": ["Our DFT code, r²SCAN+U single point with Bader charges, with its SCF unconverged (24 atoms, 384 k-points, spin-polarised): 28 min on 16 vCPUs (Intel Xeon).", "Our DFT code, r²SCAN+U single point with Bader charges (24 atoms, 384 k-points, spin-polarised): 30 min on 32 vCPUs (Intel Xeon).", "Together these used 23 vCPU-hours."]}}